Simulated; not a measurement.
{"formula": "AsCl5", "space_group": "Pmmn", "property": "spin–orbit splittings at the band edges", "method": {"name": "r²SCAN with spin–orbit coupling", "program": "dft", "known_error": "In our tests on 11 semiconductors with no atom heavier than tellurium, r²SCAN's split-off energies were typically 5% under the measured ones (in Carrier and Wei, arXiv:cond-mat/0403409), while its gaps are usually too narrow, and its spin splittings have had only one test against measurement (Sakano et al., arXiv:1205.3005)."}, "notes": ["The bands, and so the gap, were made self-consistent with spin–orbit coupling, with no atom moved.", "The crystal has an inversion, which with time reversal keeps every level twofold, so no band's spins are split.", "Coordinates of k are in the reciprocal axes of the conventional cell.", "The remaining notes are on the crystal's structure and ground state.", "A real form can lie above another if it is made at high pressure or temperature. DFT can also misrank two forms, as r²SCAN puts rutile above anatase, and hcp Co above bcc."], "caution": "The crystal's structure or ground state is in some doubt; see the notes after the results.", "structure": {"origin_choice": 2, "cell": {"a": 7.006, "b": 7.59, "c": 6.176}, "sites": [["As", "2a", 0.25, 0.25, 0.167], ["Cl", "2a", 0.25, 0.25, 0.8197], ["Cl", "4e", 0.25, 0.5452, 0.1657], ["Cl", "4f", 0.5122, 0.25, 0.3486]], "relaxed_in": "r²SCAN+rVV10", "starting_structure": "a measured one from the Crystallography Open Database"}, "values": {"r²SCAN_gap_without_the_coupling_eV": 1.59, "r²SCAN_gap_with_the_coupling_eV": 1.57, "valence_top_at": "zone-boundary point k = (0, 0, 0.5)", "conduction_bottom_at": "zone-boundary point k = (0, 0, 0.5)", "valence_spin_splitting_meV": 0, "valence_spin_splitting_coefficient_α_eV_Å": 0, "conduction_spin_splitting_meV": 0, "conduction_spin_splitting_coefficient_α_eV_Å": 0}, "ground_state": {"method": "r²SCAN+rVV10", "program": "dft", "energy_above_hull_meV_per_atom": 20, "magnetic_order": "none"}, "notes_on_the_results": {"notes": ["Without the coupling, neither edge is a threefold level that lies clear of the other bands, so no split-off energy is given.", "The remaining notes are on the crystal's structure and ground state.", "Another structure of this formula, one built by analogy with a form of PCl₅, in space group P4/n, made of separate AsCl₄ and AsCl₆ groups, lies 6 meV per atom below the crystal.", "In our tests on crystals of molecules, so narrow a gap in r²SCAN+rVV10 was typically 25 to 40% narrower than HSE06's, which may itself be too narrow."]}, "run_times": {"this_property": ["r²SCAN single point, 2 runs (12 atoms): 9 s (36 k-points) and 17 s (120 k-points) on 4 vCPUs (AMD EPYC).", "r²SCAN single point with band energies (12 atoms, 36 k-points, bands at 55 k-points): 7 s on 16 vCPUs (AMD EPYC).", "r²SCAN single point with band energies (12 atoms, 36 k-points, bands at 13 k-points): 9 s on 4 vCPUs (AMD EPYC).", "r²SCAN+SOC single point with band energies (12 atoms, 36 k-points, with a search for the band edges over many further k-points): 10 s on 16 vCPUs (AMD EPYC).", "Together these used 6.9 vCPU-minutes."]}}